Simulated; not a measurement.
{"step": "Mo((CH3)3CN)* → Mo* + (CH3)3CN*", "face": "Mo₅Si₃(110)", "about": "Part of a network of reactions for the thermal atomic layer deposition of Mo5Si3 on itself. The slab was cut from the crystal at rev-vdW-DF2's lattice (a = 9.661, c = 4.905 Å), and is 6.8 Å thick, with its lowest 39% of atoms held and Si outermost. In rev-vdW-DF2 it had the lowest surface energy of 18 endings of 3 low-index faces that aren't polar, each in its smallest cell, at chemical potentials midway between those of the film's equilibria with its two neighbouring solids. In rev-vdW-DF2's tests of this slab with Cl, CO and an adatom, a finer k-mesh than the energies' moved an energy of adsorption by up to 0.01 eV (0.7%), a wider cell (where the site was the same) by 0.010 eV (0.5%), and more held layers by 0.11 eV (5.8%), where the percentages are of those energies' mean size.", "method": "Plane-wave PAW DFT in our DFT code. rev-vdW-DF2 made the structures and vibrations, from starts that learned potentials proposed, and r²SCAN+rVV10, optB88-vdW and RPBE are single points on those structures. optB88-vdW is close kin to rev-vdW-DF2, so their agreement shows little, and RPBE has no dispersion, so it binds large fragments too weakly. A star marks what is adsorbed. Each fragment is alone in its cell on a clean face, where a film that grows is crowded and rough. Energies are electronic, with no zero-point energy unless they say so. The slab is Mo30Si24, with its lowest 21 atoms held, in a cell of 1.01 nm² by 25 Å, with a dipole correction. Its k-mesh is 2×2 shifted for structures and 3×3 for energies, which are extrapolated from a Gaussian smearing of 0.2 eV. Each energy had a search for lower electronic states. rev-vdW-DF2's also tested for a magnet, and the other methods have spin only where it found one. Wavenumbers are with the slab held still, so by the reduced mass the stretch of a bond to one of its atoms is too low, by up to about half where that atom is much the lighter. Reactants and products are each at their lowest found, and apart, from runs that aren't among those timed here. Atoms count as bonded within 1.22 times the sum of their covalent radii plus 0.1 Å, and hollows of different stacking aren't told apart.", "search": "The learned potential PET-MAD began 36 scans and 80 guesses with the bonds half made, and refined the lowest, which it also tried at 24 other places. Another learned potential climbed from 32 copies of the lowest tops. DFT tried 3 of the lowest paths, and a lower one may exist. Moves between sites and conformers are taken to be faster than the step. One calculator jumped between all these structures, which is the likely cause of any warning on its trajectory's energy.", "known_errors": ["Against 15 barriers of small molecules on Ru, Rh, Ir and NiAl, derived from measurements (three are those of functionals that match molecular beams, one of them RPBE), the mean absolute error was 0.41 eV (46% of the mean size) in rev-vdW-DF2, 0.50 (55%) in r²SCAN+rVV10, 0.35 (39%) in optB88-vdW and 0.16 (18%) in RPBE. On average rev-vdW-DF2 put the 7 from the gas 0.56 eV (77%) too low, the 5 splittings on the surface 0.29 eV (31%) too low and the 3 recombinations 0.28 eV (22%) too high. In rev-vdW-DF2, 29 differences between them of over 0.2 eV (0.87 on average) were 58% off, and 86% had the right sign. So rev-vdW-DF2 missed our pass mark (0.2 eV and 25%, with differences under 50% off and 85% right in sign). RPBE met it. Trends between faces are barely tested. No measured case had a halogen, a precursor or a large ligand, or was on Mo or a silicide.", "In all 26 whole reactions that were checked against tabulated enthalpies (of metal halides, carbonyls and RuO₄), all four methods put the way from the gaseous precursor to the film too far uphill, by a mean 1.6 to 1.9 eV a molecule (47% to 57% of the mean size). Their spread doesn't show this error, and how it's shared among the steps is unknown.", "A random 162 steps were searched again on PET-MAD alone, about three times as hard and from another seed. In rev-vdW-DF2 its top was over 0.1 eV lower (about 14% of a typical barrier) in 24, and that much higher in 11. Only 10 of the lower ones were converged saddles that lead to the products, and those were at most 0.5 eV lower.", "As a test of the program alone, VASP made r²SCAN+rVV10 single points on the same structures for 1099 steps of smaller fragments without spin. Its barriers differed from our DFT code's by a mean 0.004 eV (0.6% of their mean size), and by at most 0.03."], "outcome": "The top is a saddle that was converged on DFT's forces, with a negative curvature along its mode. DFT relaxations from its two sides gave the structures before and after it. Those could stop at 0.05 eV/Å, so either may be a shelf and no true minimum.", "top_above_the_reactants_eV": {"rev-vdW-DF2": 1.44, "r²SCAN+rVV10": 1.63, "optB88-vdW": 1.42, "RPBE": 1.57, "range": "0.21 eV, 14% of their mean size (0.21 eV without RPBE)"}, "reaction_energy_eV": {"rev-vdW-DF2": 0.39, "r²SCAN+rVV10": 0.43, "optB88-vdW": 0.4, "RPBE": 0.42, "range": "0.04 eV, 10% of their mean size (0.04 eV without RPBE)", "signs": "agree"}, "rates": {"about": "By transition-state theory, at kT/h over the highest in free energy of the top and the two sides, with no tunnelling, diffusion or count of equivalent paths. Where two fragments meet, a constant is per site, and is to be multiplied by both coverages. The adsorbate's atoms vibrate harmonically on a rigid slab, with imaginary modes and those under 50 cm⁻¹ raised to that, which understates the entropy of what is loosely bound.", "°C": [200, 300, 400], "forward": {"rev-vdW-DF2_zero_point_change_to_the_top_eV": -0.02, "rev-vdW-DF2_prefactor_over_the_top_at_300_°C_per_s": "2.8e+12", "log10_rate_constant_per_s": {"rev-vdW-DF2": [-2.7, -0.1, 1.8], "r²SCAN+rVV10": [-4.7, -1.7, 0.4], "optB88-vdW": [-2.5, 0.2, 2.0], "RPBE": [-4.1, -1.2, 0.9], "range": [2.2, 1.9, 1.6], "range_without_RPBE": [2.2, 1.9, 1.6]}}, "backward": {"rev-vdW-DF2_zero_point_change_to_the_top_eV": -0.04, "rev-vdW-DF2_prefactor_over_the_top_at_300_°C_per_s": "4.6e+12", "log10_rate_constant_per_s": {"rev-vdW-DF2": [1.8, 3.7, 5.1], "r²SCAN+rVV10": [0.3, 2.5, 4.0], "optB88-vdW": [2.2, 4.1, 5.4], "RPBE": [0.8, 2.9, 4.4], "range": [1.9, 1.6, 1.4], "range_without_RPBE": [1.9, 1.6, 1.4]}}}, "in_rev-vdW-DF2": {"apart": {"Mo((CH3)3CN)*": "Mo to 3 Mo and 3 Si; N to 2 Mo", "Mo*": "Mo to 3 Mo and 3 Si", "(CH3)3CN*": "N to 2 Mo and 1 Si"}, "along_the_path": {"before": {"eV_against_the_top_on_the_structures_mesh": -1.41, "parting_Mo1–N15_Å": 2.09, "bonded": "Mo to 3 Mo and 3 Si; N to 2 Mo"}, "top": {"eV_against_the_top_on_the_structures_mesh": 0.0, "parting_Mo1–N15_Å": 3.45, "bonded": "Mo to 3 Mo and 2 Si; N to 2 Mo and 1 Si"}, "after": {"eV_against_the_top_on_the_structures_mesh": -0.53, "parting_Mo1–N15_Å": 4.5, "bonded": "Mo to 2 Mo and 1 Si; N to 2 Mo and 1 Si"}}, "at_the_top": {"bonds_to_the_slab_Å": {"Mo1–Mo(s)": [2.25, 3.25, 3.29], "Mo1–Si(s)": [2.42, 2.46], "N15–Mo(s)": [2.05, 2.05], "N15–Si(s)": [2.21]}, "own_bonds_Å": {"C2–C6": 1.53, "C6–C7": 1.54, "C6–C11": 1.53, "C6–N15": 1.5}, "bader_charge_e": -0.77, "bader_charges_e": {"Mo1": 0.16, "C2": 0.01, "C6": 0.33, "C7": 0.01, "C11": 0.01, "N15": -1.23}, "work_function_eV": {"clean": 4.92, "with_it": 4.03}, "d_band_centre_of_the_bonded_atoms_when_clean_eV": -0.34, "largest_move_of_a_slab_atom_Å": 0.18, "wavenumbers_cm-1": "24 64 115 117 138 149 220 225 233 254 288 289 364 375 450 504 552 764 874 891 893 912 993 997 1133 1173 1195 1328 1331 1360 1383 1404 1412 1429 1430 1441 2810 2882 2928 2972 2978 3001 3003 3010 3027", "structure_Å": "Mo1 0.00 0.00 0.79; C2 -3.26 -0.07 2.53; H3 -4.18 -0.58 2.22; H4 -3.22 -0.06 3.63; H5 -2.40 -0.67 2.16; C6 -3.19 1.36 1.99; C7 -4.44 2.14 2.43; H8 -5.36 1.67 2.05; H9 -4.49 2.17 3.53; H10 -4.40 3.18 2.05; C11 -1.97 2.05 2.60; H12 -1.91 3.11 2.31; H13 -1.02 1.56 2.29; H14 -2.02 1.99 3.70; N15 -3.15 1.37 0.49; Mo(s) -0.20 1.80 -1.91; Si(s) -1.85 0.09 -0.76; Mo(s) 1.10 -0.69 -1.04; Mo(s) -0.90 -2.60 -1.00; Si(s) 1.51 1.83 0.14; Mo(s) -2.68 2.81 -0.90; Mo(s) -4.52 0.77 -0.91"}}, "doubts": ["Some of these results are doubtful; see the notes after them."], "notes_on_the_results": {"doubts": ["On a rigid slab the saddle has no imaginary mode, so its lowest one is left out of the rates."]}, "run_times": ["a search for a fragment's poses with the learned potential PET-MAD (69 atoms): 1,482 s on 16 vCPUs (Intel Xeon).", "a search for a step's saddles with the learned potential PET-MAD (69 atoms): 1,642 s on 16 vCPUs (Intel Xeon).", "rev-vdW-DF2 search for a saddle and its ends in our DFT code, with the learned potential PET-MAD choosing the steps, 2 runs (69 atoms): 1,507 to 2,921 s each on 16 vCPUs (Intel Xeon).", "rev-vdW-DF2 relaxation of a slab in our DFT code (54 atoms): 20 s on 16 vCPUs (AMD EPYC).", "rev-vdW-DF2 single point on a slab in our DFT code, with a search for lower electronic states, 3 runs (54 to 69 atoms): 17 to 414 s each on 16 vCPUs (AMD EPYC, Intel Xeon).", "r²SCAN+rVV10 single point on a slab in our DFT code, with a search for lower electronic states, 2 runs (54 to 69 atoms): 51 to 88 s each on 16 vCPUs (AMD EPYC).", "optB88-vdW single point on a slab in our DFT code, with a search for lower electronic states, 2 runs (54 to 69 atoms): 41 to 71 s each on 16 vCPUs (Intel Xeon).", "RPBE single point on a slab in our DFT code, with a search for lower electronic states, 2 runs (54 to 69 atoms): 41 to 109 s each on 16 vCPUs (Intel Xeon).", "searches for saddles and their ends with a learned potential, and not DFT (69 atoms): 27 s on one shared H100.", "rev-vdW-DF2 force constants of an adsorbate by finite differences in our DFT code, 3 runs (69 atoms): 279 to 707 s each on 16 vCPUs (AMD EPYC, Intel Xeon)."]}